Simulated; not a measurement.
{"formula": "Sr2CdGe2OS6", "space_group": "P-42_1m", "property": "the gap in a hybrid whose share of exact exchange follows the crystal's screening", "method": {"name": "a dielectric-dependent hybrid, starting from the crystal as relaxed in r²SCAN", "program": "dft", "run_in": "DD-r²SCANH with spin–orbit coupling", "in_general": "DD-r²SCANH is r²SCAN with a share 1/ε∞ of exact exchange at every range. Elements beyond Ni bring spin–orbit coupling, except beside some lanthanides. Zero-point motion, narrowing wide gaps by up to 1 eV, is omitted. Allowing for both, over 39 solids (Riemelmoser et al., 2026, Nat. Commun. 17, 8323) its mean error was 0.1 eV for gaps under 4.5 eV and 0.4 above. HSE06 rivals it only below 2 eV. The DFT code gives the permittivity and the levels, and our own scripts find the band edges among them.", "caveats": ["This hybrid has no fitted number, but its authors chose r²SCAN as its base by agreement with measured band gaps, and this crystal may have been among those compared."]}, "notes": ["The DFT code calculated the crystal as relaxed in r²SCAN, with no atom moved, in the dielectric-dependent hybrid DD-r²SCANH, which here is r²SCAN with 22.6% exact exchange at every range."], "structure": {"cell": {"a": 9.665, "c": 6.24}, "sites": [["Sr", "4e", 0.1558, 0.6558, 0.4875], ["Cd", "2a", 0, 0, 0], ["Ge", "4e", 0.3762, 0.8762, 0.0951], ["O", "2c", 0, 0.5, 0.788], ["S", "4e", 0.3664, 0.8664, 0.7507], ["S", "8f", 0.0623, 0.1848, 0.7345]], "relaxed_in": "r²SCAN", "starting_structure": "a measured one from the Crystallography Open Database"}, "values": {"band_gap_by_DD-r²SCANH_in_eV": 4.41, "excess_of_the_least_direct_gap_over_the_band_gap_by_DD-r²SCANH_in_eV": 0.06, "electronic_permittivity_by_r²SCAN": 4.42}, "notes_on_the_results": {"notes": ["That share is the inverse of the electronic permittivity, which by perturbation theory in r²SCAN is 4.42, the mean of the principal values 4.30, 4.30 and 4.66.", "Band gap in DD-r²SCANH, with spin–orbit coupling: 4.41 eV, indirect, from Z to Γ. The least direct gap is 4.47 eV, at Γ. Without the coupling the band gap is 4.42 eV. The change that the coupling makes was found on a coarser k-mesh."]}, "run_times": {"this_calculation": ["r²SCAN DFPT permittivity and Born charges with their ground state (24 atoms, 24 k-points, further k-points of its own for the field's response): 31 s on 16 vCPUs (AMD EPYC).", "r²SCAN-based global hybrid single point with band energies, 2 runs (24 atoms): 96 s (8 k-points, bands at 4 k-points) and 1.9 min (16 k-points, bands at 2 k-points) on 16 vCPUs (AMD EPYC).", "r²SCAN+SOC single point with band energies (24 atoms, 12 k-points, with a search for the band edges over many further k-points): 24 s on 16 vCPUs (AMD EPYC).", "r²SCAN-based global hybrid+SOC single point (24 atoms, 8 k-points): 5.4 min on 32 vCPUs (AMD EPYC).", "Together these used 4.1 vCPU-hours."]}}